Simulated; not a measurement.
{"film": "amorphous In–Hf–Zn oxide (In:Hf:Zn = 3:1:2)", "defect": "one H in an oxygen vacancy", "series": "Single H atoms in oxygen vacancies in amorphous In–Hf–Zn oxide (In:Hf:Zn = 3:1:2), from site to site", "method": "Plane-wave PAW DFT in our DFT code, at the one k-point (¼, ¼, ¼) and at the film's own fixed lattice. r²SCAN found the structures, with the middle of a smooth cutoff at 330 eV in the searches and then at 540 eV. HSE06, DD-PBE0 and HISS are single points at those structures, at 510 eV. DD-PBE0 has 1/ε∞ = 0.251 of exact exchange, by the film's calculated ε∞, and HISS is a double range-separated hybrid. An even number of electrons was relaxed without spin, and then tested for a lower magnetic state in r²SCAN, but in the hybrids only at saddles with a narrow gap. \"HSE06, relaxed\" is no single point, but has each structure converged again in HSE06. At each charge DFT relaxed starting structures about the site, and for a full shell that stayed there a learned potential proposed more. The lowest form at the site was taken, which needn't be the lowest in the cell. Where hops were searched, it then settled, step by step, into any lower minimum that it reaches with its electrons kept, either over less than 0.2 eV or, if that minimum is no hop away, by a way no higher than its lowest hop. Values are for the settled form unless they say otherwise. Only forms with the H on metal were searched, and a hydroxyl beside trapped electrons may lie lower, as one did by 1.1 eV in r²SCAN in a cell of amorphous SnO₂. Further electrons count as the defect's if a metal within 4.2 Å of the H has a good share of them, so their trap may be a new bond beside it. Some starts at −1 moved metals, an O or the H by 1 to 3 Å to make room for one, and how fast such a form arises is unknown. The learned potential followed up only the first round of those starts, and only where that gave a new or lower form. A formation energy has the Fermi level at the conduction edge, counts O from ½O₂ and H from ½H₂ at rest, and has Kumagai and Oba's correction for a charge's images. A level (q/q′) is the Fermi level at which those charges tie. Levels are counted from the same method's conduction edge in the perfect cell, with its atoms at rest, so a negative one is in the gap and a positive one in the band. That edge is at Γ, from a 2×2×2 mesh. Electrons that spread over more than a quarter of the atoms are the band's, and give no value. Atoms' shares and charges, lengths and harmonic wavenumbers are r²SCAN's. A free energy adds the ideal gas and three modes for each atom that comes or goes, and no other change in the film's vibrations or edges. To see whether the glass itself had relaxed, each full shell's form was undone, with any missing O put back in the best of up to 25 holes. A form one hop away wasn't, and may include such a gain. It's the end of one of the lowest few hops, and others may end lower. A metal counts as bonded to O and to H within 2.65 and 2.45 Å for In, 2.75 and 2.45 Å for Hf and 2.5 and 2.25 Å for Zn. A bond to O is broken or made if it passes that by 0.15 Å on both sides. Coordinates are in Å from the O, the vacant site, the H or the middle of two H.", "film's_making": "The film is modelled by 6 cubic and periodic cells of 145 atoms, with no surface and no hydrogen of their own. They're fully oxidised (In at +3, Hf at +4, Zn at +2), so no cation dopes them, and they have no carriers. A learned potential cooled each from a melt, at 30 K/ps from 1,900 to 700 K, at no pressure. Its cations began mixed at random, and cells so small can't show whether they would separate. 1 more of this film's cells was dropped for beginning to crystallise. r²SCAN relaxed the cells to zero pressure, though a cube keeps a shear stress, mostly of 1 to 2 GPa, and aged them: it put a vacancy (neutral, and +2) or a proton at each O, or a hydride beside each metal atom, relaxed, undid that and relaxed again, and kept forms that were over 0.04 eV lower with no O–O or metal–metal bond. A wider search can still find lower ones. A sputtered or ALD film isn't made so, and its structure may differ.", "known_errors": "A random sample of defects was repeated, across some tens of amorphous oxides of In or Sn with various other cations. At the same structures, 34 r²SCAN levels differed in VASP by 0.03 eV, and 70 formation energies by 0.05 (root mean squares; 2 and 4% of the gap). From each method's conduction edge, 136 levels lay on average 0.53 eV higher in r²SCAN than in the RPA with G₀W₀'s edge, and 0.38 higher in HSE06 (20 and 14% of G₀W₀'s gap). DD-PBE0's and HISS's differed from the RPA's by 2 and 4% of it (root mean squares), though their gaps are 19 and 23% wider. None of those was a one-electron level, or that of a hydroxyl's own search. The following tests are of the same methods in amorphous In–Ga–Zn oxides, and not in this film. At 34 sites r²SCAN's search was repeated with twice the effort and another seed. Of their 60 forms, 49 kept their energy within 0.05 eV. Seven came out lower, by up to 0.4 eV (about 30% of r²SCAN's gap), and four higher, by up to 0.75. Forms in five compositions were relaxed again in cells eight times as large, in r²SCAN at the lower cutoff and with no new search. Some bare vacancies then gave their electrons to the band, and fell by 0.4 to 1.5 eV (30% of r²SCAN's gap or more), so the small cell can hold forms that a film wouldn't. They were all three neutral ones whose filled level lay within 0.3 eV of the conduction edge, three of 13 from there to 0.7, and seven of nine at +1 within 0.6, but none of 13 deeper forms. With electrons kept at the defect, 39 levels moved by 0.05 eV (root mean square; 4% of that gap), and 81 formation energies by 0.06, but 20 others, in which more than five atoms move over 0.5 Å, by 0.18 (15%). Those tests were made before starts that rearrange the film were added at −1. With about twice the starts, that form's energy then stayed within 0.05 eV at 11 of 16 sites, fell at two, by up to 0.7 eV (about half of r²SCAN's gap), and rose at three, by up to 0.5. In cells eight times as large, 20 forms with two electrons trapped beside one H were relaxed again too. Five of the nine whose filled level lay over r²SCAN's conduction edge or within 0.3 eV of it gave them to the band, but none of 11 deeper ones. With their electrons kept, their levels moved by 0.05 eV (root mean square; 3% of r²SCAN's gap).", "lab_check": "Nothing that this method gives for defects in this film has been checked against measurements. Against six measured amorphous oxides with Sn or Mg, HSE06's gaps were on average 31% too narrow, and HISS's and DD-PBE0's 12 and 15% off (root mean squares). What follows is of the same method in oxides of In, Ga and Zn alone. We found no measured thermodynamic level or formation energy of this defect in an amorphous film, so those and their trends with composition are unchecked. In crystalline ZnO, r²SCAN makes H on an O site a shallow donor, as is observed. Five of hydrogen's harmonic wavenumbers in crystalline ZnO and In₂O₃ were 5.3% from measured ones in r²SCAN (root mean square, with the stretches' anharmonicity taken out), which just misses our bar of 5%. This defect's two were 8% low and 5% high. HSE06's gap of amorphous InGaZnO₄ is 21% under measured ones, and DD-PBE0's and HISS's are 8 to 9% over.", "cell": {"atoms": "In30 Hf10 Zn20 O85", "side_Å": 12.23, "film's_density_g/cm³": 7.16}, "site": "cell 6, site 91 (InHf2), an O that was chosen at random, apart from its cell's others", "that_O_in_the_perfect_film": {"its_metals_(and_how_many_O_each_has)": "Hf at 2.02 Å (6 O), Hf at 2.10 Å (6 O), In at 2.23 Å (5 O)", "Bader_charge_e": -1.33, "electron's_potential_energy_over_the_mean_at_O_eV": 0.05, "atoms_within_3.5_Å_xyz": "O 0.00 0.00 0.00; Hf -0.56 -1.28 1.46; Hf -0.07 1.91 -0.85; In -0.38 -1.35 -1.73; O -0.33 0.64 -2.49; O 1.56 -1.84 1.23; O -1.28 -2.48 -0.07; O -2.21 -0.14 1.72; O -2.00 2.13 -0.38; O 0.75 2.75 0.80; O 2.60 -0.43 -1.66; Zn -3.06 0.63 0.11; In 3.21 -0.44 0.29; O 2.57 0.71 1.99; O 0.23 -0.83 3.39"}, "cell's_gap_eV": {"r²SCAN": 1.26, "HSE06": 2.25, "DD-PBE0": 2.96, "HISS": 3.13, "HSE06, relaxed": 2.32}, "calculated_static_permittivity_in_the_correction": 17.2, "charges": [{"charge": "+1", "starting_structures": "28", "hydrogen_is": "H on metal", "hydrogen": [{"nearest_O_Å": 2.517, "its_metals": "In at 1.92 Å (4 O), Hf at 2.16 Å (6 O)", "Bader_charge_e": -0.54}], "from_the_chosen_site_Å": 0.3, "film's_change": {"furthest_move": "O by 0.37 Å", "bonds_made": "1 Hf–O"}, "atoms_within_3.5_Å_xyz": "H 0.00 0.00 0.00; In -0.27 -1.07 -1.58; Hf -0.60 -1.22 1.68; O -0.13 0.95 -2.33; O -1.88 0.29 1.69; O 1.51 -1.59 1.33; O -1.20 -2.29 0.00; Hf 0.01 2.44 -0.90; Zn -2.91 0.91 0.14; O 2.69 -0.13 -1.55; O -1.92 2.44 -0.43; O 0.75 2.95 0.85; In 3.43 -0.17 0.35; O 2.66 0.96 2.02", "H's_wavenumbers_cm⁻¹": [1230, 997, 715], "formation_energy_eV": {"r²SCAN": 3.77, "HSE06": 3.71, "DD-PBE0": 4.04, "HISS": 4.29, "HSE06, relaxed": 3.73}, "of_which_the_images'_correction_in_r²SCAN_eV": 0.08, "to_add_for_a_free_energy_eV": {"for its H, against 0.05 bar of H₂": {"100 °C": 0.3, "250 °C": 0.42}, "note": "Those two gases can't be in equilibrium together. In H₂, water sets a far lower potential for O, which wasn't calculated."}}, {"charge": "0", "starting_structures": "5, of which 2 gave electrons to the conduction band", "hydrogen_is": "H on metal", "hydrogen": [{"nearest_O_Å": 2.593, "its_metals": "In at 1.92 Å (5 O), Hf at 2.21 Å (5 O)", "Bader_charge_e": -0.54}], "trapped_electrons": {"of_the_highest_filled_level": "In with 5 O has 24% (and gains 0.45 e), In with 5 O has 10% (and gains 0.22 e)", "closest_of_those_metals": "In–In at 2.94 Å, against 3.14 in the perfect film"}, "from_the_chosen_site_Å": 0.41, "film's_change": {"furthest_move": "O by 2.17 Å", "move_over_0.5_Å": "2 O and 2 Zn", "bonds_broken": "1 In–O, 1 Hf–O and 3 Zn–O", "bonds_made": "4 In–O, 2 Hf–O and 4 Zn–O"}, "trapped_electrons'_Kohn–Sham_level_eV": {"r²SCAN": -1.14, "HSE06": -1.8, "DD-PBE0": -2.49, "HISS": -2.46, "HSE06, relaxed": -1.54}, "formation_energy_eV": {"r²SCAN": 5.59, "HSE06": 5.57, "DD-PBE0": 5.58, "HISS": 6.05, "HSE06, relaxed": 5.49}}, {"charge": "−1", "starting_structures": "72, of which 49 gave electrons to the conduction band, 4 trapped their charge elsewhere in the film and 3 went to another place or bonding", "hydrogen_is": "H on metal", "hydrogen": [{"nearest_O_Å": 2.638, "its_metals": "In at 1.90 Å (5 O), Hf at 2.19 Å (5 O)", "Bader_charge_e": -0.55}], "trapped_electrons": {"of_the_highest_filled_level": "In with 3 O has 19% (and gains 0.72 e), In with 4 O has 10% (and gains 0.39 e)", "closest_of_those_metals": "In–In at 2.75 Å, against 3.14 in the perfect film"}, "from_the_chosen_site_Å": 0.44, "film's_change": {"furthest_move": "O by 2.32 Å", "move_over_0.5_Å": "2 O, 3 Zn and 1 Hf", "bonds_broken": "2 In–O, 1 Hf–O and 3 Zn–O", "bonds_made": "3 In–O, 1 Hf–O and 4 Zn–O"}, "atoms_within_3.5_Å_xyz": "H 0.00 0.00 0.00; In -0.43 -1.35 -1.27; Hf -0.37 2.07 -0.60; O -1.21 1.03 -2.11; O -1.34 -2.50 0.39; O 1.16 -1.94 1.78; O -2.00 -0.02 2.09; Hf -0.90 -1.67 2.24; O 0.55 2.73 1.14; O 0.83 -0.78 -2.79; O -2.12 2.17 0.25; In 3.16 -0.53 0.48; Zn -3.18 0.61 0.63; O 1.69 2.41 -1.52; O 2.44 0.67 2.22", "H's_wavenumbers_cm⁻¹": [1224, 980, 621], "trapped_electrons'_Kohn–Sham_level_eV": {"r²SCAN": -1.06, "HSE06": -1.72, "DD-PBE0": -2.41, "HISS": -2.31, "HSE06, relaxed": -1.77}, "formation_energy_eV": {"r²SCAN": 4.76, "HSE06": 4.45, "DD-PBE0": 4.13, "HISS": 4.49, "HSE06, relaxed": 4.41}, "of_which_the_images'_correction_in_r²SCAN_eV": 0.07, "to_add_for_a_free_energy_eV": {"note": "Those two gases can't be in equilibrium together. In H₂, water sets a far lower potential for O, which wasn't calculated."}}], "level_(+1/−1)_from_the_conduction_edge_eV": {"r²SCAN": 0.49, "HSE06": 0.37, "DD-PBE0": 0.04, "HISS": 0.1, "HSE06, relaxed": 0.34}, "stable_charge_at_the_conduction_edge,_before_any_hop": {"r²SCAN": "+1", "HSE06": "+1", "DD-PBE0": "+1", "HISS": "+1", "HSE06, relaxed": "+1"}, "those_methods_agree_on_it": true, "repeats": [{"method": "Exact exchange with RPA correlation in our DFT code, on r²SCAN's orbitals, with a screening cutoff of 200 eV and at the same k-point and structures. The program warns of so coarse a mesh, but in one InGaZnO₄ cell a 2×2×2 one moved a level and two barriers by under 0.01 eV (about 1% of a barrier). The gap and the edge are G₀W₀'s, on r²SCAN, with a 2×2×2 mesh and a screening cutoff of 100 eV, and the images' correction is r²SCAN's.", "cell's_gap_eV": 2.49, "level_(+1/−1)_from_the_conduction_edge_eV": -0.02}], "notes": ["At charge −1, a start whose charge was trapped further off, and so doesn't count as this defect's, lay 0.2 eV lower in the search.", "At charge −1, a start in which the vacancy or its H went to another place or bonding lay 0.6 eV lower in the search.", "At charge −1, the film doesn't go back once the defect is undone, but in r²SCAN stays 0.41 eV over where it began."], "note_on_the_runs": "A run of rough relaxations has up to four, with the time of all and the steps of the longest.", "run_times": ["rough r²SCAN relaxations of a search, in our DFT code, 41 runs (145 atoms): 79 to 4,069 s each on 4 vCPUs (AMD EPYC, Intel Xeon).", "relaxations with a learned potential, and not DFT, 2 runs (145 atoms): 5 to 7 s each on one shared H100.", "r²SCAN relaxation and single point, in our DFT code, 5 runs (145 atoms): 307 to 874 s each on 8 vCPUs (AMD EPYC, Intel Xeon).", "single points in HSE06, DD-PBE0, HISS, with the search for lower states, in our DFT code, 4 runs (145 atoms): 51 to 102 s each on one H100.", "HSE06 relaxation and single point, in our DFT code, 4 runs (145 atoms): 23 to 55 s each on one H100.", "r²SCAN force constants by finite differences, in our DFT code, 3 runs (145 atoms): 174 to 313 s each on 8 vCPUs (AMD EPYC, Intel Xeon).", "the molecule O₂ in each method, in our DFT code (2 atoms): 559 s on 8 vCPUs (Intel Xeon).", "the molecule H₂ in each method, in our DFT code (2 atoms): 128 s on 8 vCPUs (AMD EPYC).", "single point with r²SCAN, then GW, in our DFT code (145 atoms): 40 s on one H100.", "single point with r²SCAN, then the RPA, in our DFT code, 2 runs (145 atoms): 72 to 81 s each on one H100.", "single points in r²SCAN, HSE06, DD-PBE0, HISS, with the search for lower states, in our DFT code (145 atoms): 132 s on one H100.", "single points in HSE06, with the search for lower states, in our DFT code (145 atoms): 41 s on one H100."]}